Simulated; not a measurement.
{"formula": "Cu10In7", "space_group": "C2/m", "property": "Bader charges", "method": {"name": "r²SCAN, with Bader's analysis of the density", "program": "our DFT code", "known_error": "In our tests on over 100 crystals, our DFT code's and VASP's mean charges of an element differed by 0.01 e in the median, and by about 0.3 e at most, in perchlorates, where our DFT code's match a calculation with all the electrons."}, "notes": ["Sites are numbered by element in the order of the structure's list, and are given only where an element's atoms differ by 0.05 e or more.", "A Bader charge is not an oxidation state: in a salt it's usually smaller, and in an alloy it also counts how the atoms share the space.", "Our own script averages the atoms' charges, and gives any maximum of the density on a bond between two like atoms of a non-metal or metalloid to those atoms.", "Electrons between the atoms, as in an electride, count as an atom's unless the density has a maximum there."], "values": {"mean_charges_e": {"Cu": -0.21, "In": 0.3}, "charges_of_unlike_sites_e": {"Cu1": -0.11, "Cu2": -0.25, "Cu3": -0.16, "Cu4": -0.28, "Cu5": -0.22, "Cu6": -0.17, "Cu7": -0.24, "In1": 0.33, "In2": 0.34, "In3": 0.31, "In4": 0.28, "In5": 0.26}, "mean_basin_volumes_Å3": {"Cu": 13.8, "In": 19.4}}, "structure": {"cell": {"a": 13.801, "b": 11.847, "c": 6.697, "beta": 90.87}, "sites": [["Cu", "4e", 0.25, 0.25, 0], ["Cu", "4h", 0, 0.1107, 0.5], ["Cu", "4i", 0.0487, 0, 0.1668], ["Cu", "4i", 0.3515, 0, 0.3928], ["Cu", "8j", 0.0949, 0.3872, 0.9388], ["Cu", "8j", 0.1073, 0.11, 0.8469], ["Cu", "8j", 0.2045, 0.3865, 0.2746], ["In", "4i", 0.1665, 0, 0.4995], ["In", "4i", 0.2371, 0, 0.0665], ["In", "4i", 0.4647, 0, 0.7185], ["In", "8j", 0.0683, 0.2257, 0.1962], ["In", "8j", 0.1551, 0.2752, 0.6137]], "relaxed_in": "r²SCAN", "starting_structure": "a calculated one from the Materials Project"}, "ground_state": {"method": "r²SCAN", "program": "our DFT code", "energy_above_hull_meV_per_atom": 0, "magnetic_order": "none"}, "run_times": {"this_property": ["Our DFT code, r²SCAN single point with Bader charges (34 atoms, 180 k-points): 96 s on 16 vCPUs (AMD EPYC)."]}}